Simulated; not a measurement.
{"formula": "Tl4SnSe3", "space_group": "I4/mcm", "property": "relaxed structure and formation energy", "method": {"name": "r²SCAN+rVV10", "program": "our DFT code", "known_error": "On compounds with a large volume per atom in our tests, it missed measured formation enthalpies by 0.06 eV per atom and volumes by 1.7% on average. Its competing phases and elements may have used any of our builds. Put on one zero, their energies agreed within 0.13 meV per atom in nine of ten, but about one magnetic run in fifty ended in another state."}, "notes": ["A learned potential took the relaxation's first steps, and DFT finished it. No distortion of lower symmetry was looked for, except any that an order of spins or orbitals brings, so the crystal may be unstable against one.", "The values with spin–orbit coupling rest on a further run, with no atom moved. All the others leave it out. In our tests on six compounds, our DFT code and VASP differed by 0.01 eV per atom on average in the coupling's effect on the formation energy.", "The hull is built from a list of measured and predicted phases of these elements, in the same method. Most of those were relaxed by a learned potential and then loosely by DFT, which in a few left the potential's cell as it was.", "Without spin–orbit coupling, which lowers free atoms of Tl, Pb, Bi and Po, the cohesive energy is too high.", "A label such as Se1 counts that element's sites, in the structure's order.", "The formation energy is relative to hcp Tl, grey Sn and trigonal Se.", "A real form can lie above another if it is made at high pressure or temperature. DFT can also misrank two forms, as r²SCAN puts rutile above anatase, and hcp Co above bcc.", "Its two gaps alone don't show whether spin–orbit coupling has inverted the bands."], "caution": "Some of these results are doubtful; see the notes after them.", "values": {"formation_energy_eV_per_atom": -0.411, "energy_above_hull_meV_per_atom": 35, "cohesive_energy_eV_per_atom": 3.03, "band_gap_eV": 0.0, "states_at_fermi_level_per_eV_per_atom": 0.004, "unenhanced_sommerfeld_coefficient_mJ_per_K2_per_mol_of_atoms": 0.01, "density_g_per_cm3": 8.77, "volume_Å3_per_atom": 27.78, "magnetic_order": "none", "formation_energy_with_spin_orbit_eV_per_atom": -0.355, "band_gap_with_spin_orbit_eV": 0.07, "dimensions_of_bonding": 3, "is_polar": false, "nearest_neighbours_Å": {"Tl–Se": 2.96, "Sn–Se": 3.13}, "neighbours": {"Tl": "5 Se (1 at 2.96, 2 at 3.30 and 2 at 3.42 Å) and 4 Tl (1 at 3.36, 2 at 3.41 and 1 at 3.53 Å)", "Sn": "6 Se (2 at 3.13 and 4 at 3.14 Å) [SnSe₆ octahedron]", "Se1": "2 Sn at 3.13 Å and 8 Tl at 3.42 Å", "Se2": "6 Tl (2 at 2.96 and 4 at 3.30 Å) and 2 Sn at 3.14 Å"}, "shortest_distances_of_other_pairs_Å": {"Tl–Sn": 3.77}, "lowest_mixture_of_other_formulas": [{"formula": "Tl2Se", "space_group": "P3", "share_of_atoms": 0.75, "formation_energy_eV_per_atom": -0.424, "structure_is_by_analogy": true}, {"formula": "SnSe", "space_group": "Pnma", "share_of_atoms": 0.25, "formation_energy_eV_per_atom": -0.478, "structure_is_from": "the Materials Project"}], "energy_above_that_mixture_meV_per_atom": 27}, "measured": ["Measured on Tl4SnSe3 (P4/ncc): density 8.43 g/cm³ (calculated from X-ray cell).", "Measured on Tl4SnSe3 (P4/ncc): density 8.25 g/cm³ (directly measured)."], "structure": {"cell": {"a": 8.425, "c": 12.521}, "sites": [["Tl", "16l", 0.1481, 0.6481, 0.1573], ["Sn", "4c", 0, 0, 0], ["Se", "4a", 0, 0, 0.25], ["Se", "8h", 0.3339, 0.8339, 0]], "relaxed_in": "r²SCAN+rVV10", "before_relaxation": {"source": "a calculated one from the Materials Project", "space_group": "I4/mcm", "cell": {"a": 8.514, "c": 12.903}, "sites": [["Tl", "16l", 0.1495, 0.6495, 0.1555], ["Sn", "4c", 0, 0, 0], ["Se", "4a", 0, 0, 0.25], ["Se", "8h", 0.335, 0.835, 0]]}}, "notes_on_the_results": {"notes": ["The states at the Fermi level are averaged over about 0.1 eV. The mesh of k-points doesn't resolve so few, so they and the Sommerfeld coefficient are only rough.", "Through its 5 Se, Tl shares faces with 1 Tl and 2 Sn, edges with 7 Tl, and corners with 12 Tl (Tl–Se–Tl 60 to 148°) and 4 Sn. Through its 6 Se, Sn shares faces with 8 Tl, and corners with 16 Tl and 6 Sn (Sn–Se–Sn 143 to 180°).", "The crystal lies 35 meV per atom above another structure of this formula, one from the Materials Project in space group P2_1. That structure has a formation energy of −0.445 eV per atom and 29.3 Å³ per atom, and is listed with 64 atoms in its primitive cell. On its own mesh of k-points, that structure's gap is 0.7 eV in r²SCAN+rVV10 (a full calculation, which looks between those k-points, may find it up to 1 eV narrower, or closed).", "The relaxed crystal is itself among the listed phases, one from the Materials Project, and the Materials Project or the COD lists a sample in its space group.", "No moments survive from a start with parallel spins.", "Any gap is under 0.05 eV, as the valence and conduction bands touch or nearly do.", "Its bands, in r²SCAN+rVV10, touch or overlap only slightly, and that functional can close a real gap."]}, "run_times": {"relaxation_and_ground_state": ["Our DFT code, r²SCAN+rVV10 single point, 3 runs (16 atoms): from 9 s (75 k-points, light settings) to 27 s (75 k-points, spin-polarised, light settings) on 4 vCPUs, summing to 48 s.", "Our DFT code, r²SCAN+rVV10 relaxation (16 atoms, 5×5×5 k-mesh, 6 steps): 4 s on one H100 GPU.", "Our DFT code, r²SCAN+rVV10 relaxation (16 atoms, 200 k-points, 2 steps): 18 s on 16 vCPUs (Intel Xeon).", "Our DFT code, r²SCAN+rVV10 single point with band energies, 2 runs (16 atoms, 5×5×5 k-mesh): 3 s (bands at 59 k-points) and 3 s (bands at 165 k-points) on one H100 GPU.", "Our DFT code, r²SCAN+rVV10 single point with band energies, 3 runs (16 atoms, 5×5×5 k-mesh): from 28 s (bands at 3 k-points) to 54 s (bands at 33 k-points) on 4 vCPUs (Intel Xeon), summing to 1.9 min.", "Our DFT code, r²SCAN+rVV10 single point with density of states (16 atoms, 75 k-points, 600-point k-mesh for the density of states): 17 s on 16 vCPUs (AMD EPYC).", "Our DFT code, r²SCAN+rVV10+SOC single point with density of states (16 atoms, 75 k-points, 600-point k-mesh for the density of states): 14 s on one H100 GPU.", "Our DFT code, r²SCAN+rVV10+SOC single point with band energies (16 atoms, 75 k-points, bands at 11 k-points): 4 s on one H100 GPU.", "Our DFT code, r²SCAN+rVV10+SOC single point with band energies (16 atoms, 75 k-points, with a search for the band edges over many further k-points): 58 s on 16 vCPUs (AMD EPYC).", "Together these used 36 vCPU-minutes and 28 s of an H100."]}}